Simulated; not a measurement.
{"formula": "SrIrGa3", "space_group": "I4mm", "property": "electric field gradients and quadrupole couplings", "method": {"name": "r²SCAN", "program": "dft", "known_error": "In our tests on 74 crystals, 83 quadrupole couplings of various elements lay typically 10% from the measured ones, and within 25% four times in five, though small ones can be far off."}, "notes": ["Spin–orbit coupling is left out, which can move the gradients at and beside Ir. In our tests it moved some heavy elements' by next to nothing, and Bi's in Bi₂Se₃ by over half."], "caution": "Some of these results are doubtful; see the notes after them.", "structure": {"cell": {"a": 4.391, "c": 10.542}, "sites": [["Sr", "2a", 0, 0, 0], ["Ir", "2a", 0, 0, 0.3675], ["Ga", "2a", 0, 0, 0.5992], ["Ga", "4b", 0, 0.5, 0.2545]], "relaxed_in": "r²SCAN", "starting_structure": "a calculated one from the Open Quantum Materials Database"}, "values": {"sites": null}, "ground_state": {"method": "r²SCAN", "program": "dft", "energy_above_hull_meV_per_atom": 44, "magnetic_order": "none"}, "notes_on_the_results": {"notes": ["The gradients are for atoms at rest. Vzz is the tensor's principal value of largest size, in 10²¹ V/m², and η its asymmetry. C_Q is the size of eQVzz/h, for ¹⁹¹Ir, which has spin 3/2 and Q = +816 mb (Stone, IAEA, INDC(NDS)-0833, 2021). A site's number counts its element's sites in the structure's order. None is given as a value, since a gradient at Ir didn't settle.", "The gradient at Ir didn't settle, since its Vzz of about 0.00 changes by 0.14 on a coarser mesh of k-points.", "Vzz at other sites: Sr +4.53, Ga1 −6.45, Ga2 +9.44.", "At another element's site that isn't called unsure, a coarser mesh of k-points may change the gradient by up to a quarter, or by 0.04 × 10²¹ V/m² where it is small.", "The remaining notes are on the crystal's structure and ground state.", "Another structure of this formula, one from Alexandria in space group Cmcm, lies 23 meV per atom below the crystal."]}, "run_times": {"this_property": ["r²SCAN single point with electric field gradients, 2 runs (5 atoms, 800 eV cutoff): 82 s (1,944 k-points) and 2.6 min (4,000 k-points) on 4 vCPUs (Intel Xeon)."]}}